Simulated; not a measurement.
{"formula": "Sr6Ca2La", "space_group": "P-1", "property": "magnetic moments under pressure", "method": {"name": "r²SCAN, from cells of slightly less and more volume with the shape and atoms relaxed, at 0 K", "program": "dft", "known_error": "In our tests of r²SCAN on three strongly magnetic metals, the net moment's fall with pressure was within 12% of the measured one in two of them, but three times too small in YFe₂, and in 29 crystals whose d ln m/d ln V was 1 or more, another meta-GGA found no magnetic order in half, and typically differed by a factor of two in the rest."}, "notes": ["The remaining notes are on the crystal's structure and ground state.", "r²SCAN can give a metal moments that are too large, or that the real one lacks, and can choose the wrong order."], "structure": {"cell": {"a": 7.982, "b": 10.696, "c": 12.49, "alpha": 112.48, "beta": 105.44, "gamma": 97.52}, "sites": [["Sr", "2i", 0.0492, 0.3089, 0.2788], ["Sr", "2i", 0.0646, 0.3062, 0.94], ["Sr", "2i", 0.2704, 0.0273, 0.3935], ["Sr", "2i", 0.2849, 0.0258, 0.0545], ["Sr", "2i", 0.3807, 0.6432, 0.6117], ["Sr", "2i", 0.4011, 0.6414, 0.276], ["Ca", "2i", 0.057, 0.2996, 0.6102], ["Ca", "2i", 0.3909, 0.6394, 0.9471], ["La", "2i", 0.2767, 0.03, 0.7196]], "relaxed_in": "r²SCAN", "starting_structure": "a calculated one from the Alexandria database"}, "values": {"log_moment_slope_with_log_volume": -0.51, "hydrostatic_bulk_modulus_GPa": 14.1}, "ground_state": {"method": "r²SCAN", "program": "dft", "energy_above_hull_meV_per_atom": 37, "magnetic_order": "ferromagnetic", "kind_of_order_is_decided_in_this_method": false}, "repeats": [{"of": "a calculation under pressure", "report": ["It gave no result. It was stopped before it finished."], "run_times": {"this_calculation": ["The learned potential PET-OMat, finite-difference Hessian to precondition DFT's relaxation (36 atoms): 12 s on 4 vCPUs (Intel Xeon)."]}}], "notes_on_the_results": {"notes": ["With 2% less and more volume (steps of 0.02 in ln V), and the shape and atoms relaxed, in the same magnetic order, the pressure changes by +0.29 and −0.27 GPa, which is a bulk modulus of 14.1 GPa. Each 1% of volume changes a by 0.32%, b by 0.34% and c by 0.34%, and the angles too.", "The integral of the spin density's size, which is 0.64 μB per atom, changes by +0.94% when squeezed and by −1.11% when stretched, so d ln m/d ln V is −0.51. The net moment changes by +0.084 and −0.129 μB per formula unit.", "The remaining notes are on the crystal's structure and ground state.", "The crystal's relaxation began in space group Fmmm with 9 atoms in the primitive cell, and didn't keep that symmetry."]}, "run_times": {"this_property": ["r²SCAN relaxation in a fixed cell, with its SCF unconverged, 9 runs (36 atoms, 56 k-points, spin-polarised): 26 to 58 min each on 16 vCPUs, summing to 6.7 h.", "r²SCAN relaxation in a fixed cell, 9 runs (36 atoms, 56 k-points, spin-polarised): from 81 min (2 steps) to 3.0 h (3 steps) on 32 vCPUs, summing to 19 h.", "Together these used 710 vCPU-hours."]}}